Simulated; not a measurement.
{"formula": "C3H6N8", "space_group": "P-1", "property": "relaxed structure and formation energy", "method": {"name": "r²SCAN+rVV10", "program": "dft", "known_error": "On molecular and organic crystals with hydrogen in our tests, none with a Hubbard U, it put 14 formation energies 0.1 eV per atom below their measured enthalpies, and made volumes 5% too small, on average. Its competing phases and elements may have used any of our builds. Put on one zero, their energies agreed within 0.13 meV per atom in nine of ten, but about one magnetic run in fifty ended in another state."}, "notes": ["The hull is built from a list of measured and predicted phases of these elements, in the same method. Most of those were relaxed by a learned potential and then loosely by DFT, which in a few left the potential's cell as it was.", "The formation energy leaves out zero-point energy, which matters with so much hydrogen, and in our tests those of compounds rich in N–H bonds lay 0.06 to 0.19 eV per atom below their measured enthalpies.", "The cohesive energy is relative to free atoms, and not to free molecules.", "An organic compound can lie far above the hull and still keep, since its bonds change only over high barriers.", "The groups are judged by their atoms' distances, and leave out bonds to metals.", "A label such as C1 counts that element's sites, in the structure's order.", "The formation energy is relative to graphite, H₂ molecules and N₂ molecules.", "Our list of phases has no other structure of this formula, so none was compared.", "In a crystal of molecules, the gap in r²SCAN+rVV10 was typically 35 to 45% narrower than by G₀W₀ in our tests."], "structure": {"cell": {"a": 6.129, "b": 6.952, "c": 7.858, "alpha": 78.02, "beta": 68.63, "gamma": 63.84}, "sites": [["C", "2i", 0.0259, 0.1654, 0.2531], ["C", "2i", 0.2319, 0.2941, 0.7869], ["C", "2i", 0.3226, 0.247, 0.0433], ["H", "2i", 0.1736, 0.292, 0.5467], ["H", "2i", 0.2051, 0.953, 0.5414], ["H", "2i", 0.2391, 0.746, 0.1954], ["H", "2i", 0.2849, 0.8753, 0.7415], ["H", "2i", 0.4296, 0.3466, 0.5293], ["H", "2i", 0.4308, 0.4934, 0.2126], ["N", "2i", 0.0446, 0.2464, 0.9117], ["N", "2i", 0.109, 0.2171, 0.0704], ["N", "2i", 0.1909, 0.159, 0.3287], ["N", "2i", 0.1957, 0.8598, 0.6613], ["N", "2i", 0.2607, 0.3388, 0.6088], ["N", "2i", 0.3864, 0.2123, 0.1918], ["N", "2i", 0.3909, 0.6454, 0.2401], ["N", "2i", 0.4012, 0.3025, 0.8607]], "relaxed_in": "r²SCAN+rVV10", "before_relaxation": {"source": "a measured one from the Crystallography Open Database", "space_group": "P-1", "cell": {"a": 6.228, "b": 7.017, "c": 7.951, "alpha": 75.69, "beta": 69.57, "gamma": 64.21}, "sites": [["C", "2i", 0.0269, 0.1715, 0.2466], ["C", "2i", 0.2351, 0.2924, 0.7823], ["C", "2i", 0.3197, 0.2506, 0.0397], ["H", "2i", 0.183, 0.297, 0.553], ["H", "2i", 0.205, 0.927, 0.564], ["H", "2i", 0.265, 0.734, 0.206], ["H", "2i", 0.268, 0.865, 0.738], ["H", "2i", 0.401, 0.356, 0.535], ["H", "2i", 0.422, 0.519, 0.216], ["N", "2i", 0.0502, 0.246, 0.9036], ["N", "2i", 0.1109, 0.2203, 0.0642], ["N", "2i", 0.1854, 0.1678, 0.3247], ["N", "2i", 0.1904, 0.8554, 0.6704], ["N", "2i", 0.2688, 0.3307, 0.6036], ["N", "2i", 0.381, 0.2197, 0.188], ["N", "2i", 0.3942, 0.6452, 0.243], ["N", "2i", 0.3997, 0.3031, 0.8573]]}}, "values": {"formation_energy_eV_per_atom": 0.037, "energy_above_hull_meV_per_atom": 246, "cohesive_energy_eV_per_atom": 4.41, "band_gap_eV": 4.33, "gap_is_direct": false, "least_direct_gap_eV": 4.35, "density_g_per_cm3": 1.83, "volume_Å3_per_atom": 8.22, "magnetic_order": "none", "covalent_groups_of_non_metals_per_formula_unit": {"C3H6N8": 1}, "dimensions_of_bonding": 0, "is_polar": false, "nearest_neighbours_Å": {"H–N": 1.01, "C–N": 1.31}, "neighbours": {"C1, C2 and C3": "3 N at 1.31 to 1.39 Å", "H1, H3, H4, H5 and H6": "1 N at 1.01 to 1.02 Å, facing 1 N at 2.06 to 2.25 Å (N–H···N 139 to 162°)", "H2": "1 N at 1.02 Å, facing 1 N at 1.96 Å (N–H···N 173°)", "N1, N3 and N6": "1 C at 1.31 to 1.33 Å and 1 N at 1.39 to 1.42 Å (C–N–N 102 to 109°)", "N2 and N8": "2 C at 1.35 to 1.39 Å and 1 N at 1.39 Å", "N4 and N5": "2 H at 1.01 to 1.02 Å (115 to 116° apart) and 1 C at 1.33 to 1.35 Å", "N7": "2 H at 1.02 Å (106° apart) and 1 N at 1.39 Å"}, "lowest_mixture_of_other_formulas": [{"formula": "C3H6N6", "space_group": "P2_1/c", "share_of_atoms": 0.882, "formation_energy_eV_per_atom": -0.23}, {"formula": "N2", "space_group": "P4_2/mnm", "share_of_atoms": 0.118, "formation_energy_eV_per_atom": -0.047, "structure_is_from": "the Materials Project"}], "energy_above_that_mixture_meV_per_atom": 246}, "measured": ["Measured at 150 K: a = 6.228 Å, b = 7.017 Å, c = 7.951 Å, α = 75.69°, β = 69.57° and γ = 64.21° (Yin et al., Journal of Materials Chemistry A, 2015; COD 7236061). The relaxed volume is 4.1% smaller. In the measured cell, the relaxed fractional coordinates put every atom but H within 0.08 Å of its measured place, and every H within 0.23 Å. A measured place of H is often rough, above all where it was found with X-rays, which hardly see H and put it too near the atom that it is bonded to.", "Measured: volume 8.57 Å³/atom (150 K, diffraction)."], "notes_on_the_results": {"notes": ["DFT reaches this structure both by itself and after a learned potential has taken the relaxation's first steps. No distortion of lower symmetry was looked for, except any that an order of spins or orbitals brings, so the crystal may be unstable against one.", "Through their 3 N, C1 and C2 each share a corner with 1 C (C–N–C 106°). Through its 3 N, C3 shares corners with 2 C (C–N–C 106°).", "The strongest bonds, judged by their lengths, form separate C₃H₆N₈ groups, and the shortest contact between those is H–N at 1.96 Å. Between atoms other than H it is N–N at 2.98 Å.", "The relaxed crystal is itself among the listed phases, and the Materials Project or the COD lists a sample in its space group.", "No moments survive from a start with parallel spins.", "The band gap is indirect, from the zone-boundary point k = (0.5, 0.5, 0.5) to a point near k = (0.36, 0.48, −0.28). At their nearest, the two edges' k-points lie 0.29 Å⁻¹ apart. The least direct gap lies at a point near k = (0.55, 0.47, 0.37). Here k is in the reciprocal axes of the conventional cell."]}, "run_times": {"relaxation_and_ground_state": ["The learned potential PET-MAD, first guess at the structure, which DFT may not use (34 atoms): 27 s on 4 vCPUs (AMD EPYC).", "r²SCAN+rVV10 single point, 2 runs (34 atoms, spin-polarised): 8 s (40 k-points) and 9 s (48 k-points) on 16 vCPUs (AMD EPYC).", "r²SCAN+rVV10 relaxation, 4 runs (34 atoms): from 4 s (32 k-points, 2 steps) to 28 s (40 k-points, 15 steps) on 16 vCPUs (AMD EPYC), summing to 50 s.", "r²SCAN+rVV10 single point with band energies, 3 runs (34 atoms, 32 k-points): from 4 s (bands at 15 k-points) to 18 s (bands at 155 k-points) on 16 vCPUs (AMD EPYC), summing to 27 s.", "Together these used 27 vCPU-minutes."]}}